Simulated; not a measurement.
{"formula": "TmCo12B6", "space_group": "R-3m", "property": "Bader charges", "method": {"name": "r²SCAN, with Bader's analysis of the density", "program": "our DFT code", "known_error": "In our tests on ten compounds of lanthanides with 4f in the core, our DFT code's charge on the lanthanide was 0.03 to 0.08 e higher than VASP's, and no other element's differed by more."}, "notes": ["Sites are numbered by element in the order of the structure's list, and are given only where an element's atoms differ by 0.05 e or more.", "A Bader charge is not an oxidation state: in a salt it's usually smaller, and in an alloy it also counts how the atoms share the space.", "Our own script averages the atoms' charges, and gives any maximum of the density on a bond between two like atoms of a non-metal or metalloid to those atoms.", "Electrons between the atoms, as in an electride, count as an atom's unless the density has a maximum there.", "The remaining notes are on the crystal's structure and ground state.", "Tm is calculated as trivalent, with its 4f electrons held in the core, so their moment and levels are left out. Its PAW file is pslibrary's, regenerated with an added f projector that was set by agreement with VASP.", "r²SCAN puts the magnetic metals Cr, Fe and Co too low in energy beside many of their compounds, so one that has been made can seem unstable, most of all where that element is among its competing phases.", "r²SCAN can give a metal moments that are too large, or that the real one lacks, and can choose the wrong order."], "caution": "The crystal's structure or ground state is in some doubt; see the notes after the results.", "structure": {"cell": {"a": 9.322, "c": 7.335}, "sites": [["Tm", "3a", 0, 0, 0], ["Co", "18g", 0.3678, 0, 0.5], ["Co", "18h", 0.0903, 0.9097, 0.3657], ["B", "18h", 0.1499, 0.8501, 0.6185]], "relaxed_in": "r²SCAN", "starting_structure": "a calculated one from the Materials Project"}, "values": {"mean_charges_e": {"Tm": 1.8, "Co": 0.04, "B": -0.37}, "charges_of_unlike_sites_e": {"Co1": -0.04, "Co2": 0.11}, "mean_basin_volumes_Å3": {"Tm": 14.6, "Co": 10.3, "B": 7.7}}, "ground_state": {"method": "r²SCAN", "program": "our DFT code", "energy_above_hull_meV_per_atom": 32, "magnetic_order_without_4f_moments": "ferromagnetic", "kind_of_order_is_decided_in_this_method": false}, "notes_on_the_results": {"notes": ["The remaining notes are on the crystal's structure and ground state.", "The magnetic order is undecided, since the lowest states are too close to rank with confidence."]}, "run_times": {"this_property": ["Our DFT code, r²SCAN single point with Bader charges (19 atoms, 1,024 k-points, spin-polarised): 2.0 min on 16 vCPUs (AMD EPYC)."]}}